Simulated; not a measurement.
{"formula": "PdAu2Sn4", "space_group": "R-3m", "property": "orbital make-up of the electronic states", "method": {"name": "r²SCAN, with Löwdin's projections of the states", "program": "our DFT code", "known_error": "In our tests on 61 crystals, our DFT code and VASP agreed within 0.05 eV on a centre and 1 point on a share nine times in ten, but another choice of orbitals often changes a share by 10 to 60% of itself, and typically moves a centre by 0.1 eV, or by 0.3 for an early metal's d and 0.7 for a metal's p."}, "notes": ["Our DFT code projects the states on free atoms' orbitals, made orthogonal by Löwdin's method, and our own script averages over energy, so counts and shares are approximate.", "A shell's centre is the mean energy of the middle 80% of its filled states, over all its element's atoms, and its marks are the means around their 10% and 90% points. Its count includes its share of the bonds, so a formally empty shell has one too.", "Energies are from the Fermi level, and states are counted down to −12 eV, or −17 for Sn 5s and Sn 5p. A shell may have gaps between its marks, so its centre is a mean and needn't be a level. Weight in a distant band can pull a mark far out, and the centre too.", "Densities of states are of both spins, and are converged to about 5%, except beside narrow peaks and in dips. Those at the Fermi level are averaged over about 0.1 eV, so beside a steep edge they take in its tail.", "The rest of the states lies in shells that aren't named, such as most elements' outer s, or in no orbital, as between the atoms. Most metals' empty p shells aren't projected on, so their neighbours' counts and shares take in part of that weight.", "These states are calculated without spin–orbit coupling, which would split Au 5d and Sn 5p."], "caution": "The crystal's structure or ground state is in some doubt; see the notes after the results.", "structure": {"cell": {"a": 4.436, "c": 28.334}, "sites": [["Pd", "3a", 0, 0, 0], ["Au", "6c", 0, 0, 0.0974], ["Sn", "6c", 0, 0, 0.2008], ["Sn", "6c", 0, 0, 0.3743]], "relaxed_in": "r²SCAN", "starting_structure": "a calculated one from the Alexandria database"}, "values": {"filled_shells": {"Pd 4d": {"electrons_per_atom": 9.3, "centre_eV": -3.33, "lower_mark_eV": -5.3, "upper_mark_eV": -2.0}, "Au 5d": {"electrons_per_atom": 9.6, "centre_eV": -5.38, "lower_mark_eV": -6.5, "upper_mark_eV": -3.8}, "Sn 5s": {"electrons_per_atom": 1.6, "centre_eV": -7.16, "lower_mark_eV": -10.0, "upper_mark_eV": -1.8}, "Sn 5p": {"electrons_per_atom": 2.5, "centre_eV": -3.52, "lower_mark_eV": -7.6, "upper_mark_eV": -0.6}}, "states_at_the_fermi_level_per_eV_per_atom": 0.43, "mean_states_per_eV_per_atom_in_ranges_from_the_fermi_level": {"−1.5 to 0 eV": 0.4, "−0.3 to 0 eV": 0.43, "0 to 0.3 eV": 0.39, "0 to 1.5 eV": 0.38}, "shares_at_the_fermi_level_percent": {"Sn 5p": 57, "Sn 5s": 15, "Pd 4d": 11, "Au 5d": 9, "the rest": 9}, "states_at_the_fermi_level_per_eV_per_atom_of_its_element": {"Pd 4d": 0.32, "Au 5d": 0.13, "Sn 5s": 0.12, "Sn 5p": 0.43}}, "ground_state": {"method": "r²SCAN", "program": "our DFT code", "energy_above_hull_meV_per_atom": 45, "magnetic_order": "none"}, "notes_on_the_results": {"notes": ["Within 1.5 eV of the Fermi level the density of states, per eV and atom and averaged over about 0.1 eV, is highest (0.44) at +0.75 eV. Within 1.5 eV of the Fermi level it is lowest (0.29) at +1.05 eV.", "The remaining notes are on the crystal's structure and ground state.", "The crystal's relaxation began in space group C2/m with 7 atoms in the primitive cell, and ended within 0.03 Å of the higher symmetry of space group R-3m.", "The crystal lies 45 meV per atom above another structure of this formula, one from Alexandria in space group C2/m."]}, "run_times": {"this_property": ["Our DFT code, r²SCAN single point with density of states (7 atoms, 324 k-points, 2,023-point k-mesh for the density of states): 34 s on 16 vCPUs (Intel Xeon)."]}}